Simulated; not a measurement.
{"formula": "Ni2ZrGa", "space_group": "P6_3/mmc", "property": "orbital make-up of the electronic states", "method": {"name": "r²SCAN, with Löwdin's projections of the states", "program": "our DFT code", "known_error": "In our tests on 61 crystals, our DFT code and VASP agreed within 0.05 eV on a centre and 1 point on a share nine times in ten, but another choice of orbitals often changes a share by 10 to 60% of itself, and typically moves a centre by 0.1 eV, or by 0.3 for an early metal's d and 0.7 for a metal's p."}, "notes": ["Our DFT code projects the states on free atoms' orbitals, made orthogonal by Löwdin's method, and our own script averages over energy, so counts and shares are approximate.", "A shell's centre is the mean energy of the middle 80% of its filled states, over all its element's atoms, and its marks are the means around their 10% and 90% points. Its count includes its share of the bonds, so a formally empty shell has one too.", "Energies are from the Fermi level, and states are counted down to −12 eV, or −17 for Zr 4d, Ga 4s and Ga 4p. A shell may have gaps between its marks, so its centre is a mean and needn't be a level. Weight in a distant band can pull a mark far out, and the centre too.", "Densities of states are of both spins, and are converged to about 5%, except beside narrow peaks and in dips. Those at the Fermi level are averaged over about 0.1 eV, so beside a steep edge they take in its tail.", "The rest of the states lies in shells that aren't named, such as most elements' outer s, or in no orbital, as between the atoms. Most metals' empty p shells aren't projected on, so their neighbours' counts and shares take in part of that weight."], "values": {"filled_shells": {"Ni 3d": {"electrons_per_atom": 8.8, "centre_eV": -2.06, "lower_mark_eV": -3.4, "upper_mark_eV": -1.0}, "Zr 4d": {"electrons_per_atom": 3.1, "centre_eV": -2.4, "lower_mark_eV": -5.4, "upper_mark_eV": -0.4}, "Ga 4s": {"electrons_per_atom": 1.2, "centre_eV": -7.23, "lower_mark_eV": -8.7, "upper_mark_eV": -2.9}, "Ga 4p": {"electrons_per_atom": 2.6, "centre_eV": -3.09, "lower_mark_eV": -5.5, "upper_mark_eV": -0.4}}, "states_at_the_fermi_level_per_eV_per_atom": 0.63, "mean_states_per_eV_per_atom_in_ranges_from_the_fermi_level": {"−1.5 to 0 eV": 1.15, "−0.3 to 0 eV": 0.78, "0 to 0.3 eV": 0.42, "0 to 1.5 eV": 0.45}, "shares_at_the_fermi_level_percent": {"Ni 3d": 32, "Zr 4d": 32, "Ga 4p": 24, "Ga 4s": 1, "the rest": 12}, "states_at_the_fermi_level_per_eV_per_atom_of_its_element": {"Ni 3d": 0.4, "Zr 4d": 0.8, "Ga 4s": 0.022, "Ga 4p": 0.59}}, "structure": {"cell": {"a": 4.061, "c": 8.049}, "sites": [["Ni", "4f", "1/3", "2/3", 0.584], ["Zr", "2c", "1/3", "2/3", 0.25], ["Ga", "2a", 0, 0, 0]], "relaxed_in": "r²SCAN", "starting_structure": "a calculated one from the Open Quantum Materials Database"}, "ground_state": {"method": "r²SCAN", "program": "our DFT code", "energy_above_hull_meV_per_atom": 0, "magnetic_order": "none"}, "notes_on_the_results": {"notes": ["Within 1.5 eV of the Fermi level the density of states, per eV and atom and averaged over about 0.1 eV, is highest (2.65) at the lower end of that range. Within 1.5 eV of the Fermi level it is lowest (0.18) at the upper end of that range."]}, "run_times": {"this_property": ["Our DFT code, r²SCAN single point with density of states (8 atoms, 500 k-points, 2,888-point k-mesh for the density of states): 38 s on 4 vCPUs (AMD EPYC)."]}}